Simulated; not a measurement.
{"material": "amorphous SiO₂/largely crystalline HfO₂ with an oxide layer of Gd, at 3.6×10¹⁴ cations/cm²", "family": "thinner and thicker dipole layers between amorphous silica and largely crystalline hafnia", "design": {"dopant": "Gd", "codopant": null, "share": 50, "cations": 4}, "added_cations_1e14_per_cm2": {"Gd": 3.63}, "method": "Learned potentials made this structure. NEP89 quenched the two films, and PET-MAD relaxed them, and then, with every mass set to 25 u, melted the middle of the stack at 5000 K, held it at 3200 K for 4.5 ps, cooled it to 1400 K in 9 ps and then to 100 K, and relaxed it. r²SCAN in VASP at 420 eV (PAW, Γ point, dipole correction) then relaxed it for up to 12 steps, towards 0.12 eV/Å. Atoms tagged 0 stayed where the potentials put them, and those tagged 2 moved as one body. A threshold shift is the vacuum step of a blank, which is the same stack with a layer of HfO₂, less this stack's. The learned potential is poor for open 4f shells, so it melted Y in place of Gd, and only the DFT relaxation tells the two apart. There Gd is trivalent, with its 4f electrons held in the core, so their levels are left out of the gap. Our DFT code has no PAW file of Eu, Gd or Yb with 4f in the core, so VASP calculated these cells. The undoped ones are our DFT code's. The blank's layer has as many cations as this one. What HSE06 adds to the blank is taken from a blank with eight. No cell was tested for whether bonds still join the silica to the hafnia.", "check_against_measurements": "At this dose the method failed its check. With La, Al and Y, mean shifts from the blank were 0.165 V off, where predicting no shift gives 0.166, though the three came out in the measured order. From the stack with no layer, which wasn't the check's zero, they were 0.05 V off. The measured values were interpolated or scaled from other doses, and the other elements and quantities are unchecked at this one. Measured with Gd alone, in other stacks: about −0.35 V from a cap of unknown dose, though +0.11 V without the gate's silicon overlayer (Caraveo-Frescas et al., Applied Physics Letters, 2012).", "limits": "There is no silicon channel, gate metal or fixed charge, and the layer was put at the interface by hand. The potentials have no explicit long-range electrostatics. PET-MAD's energies favour large dipoles more than r²SCAN's do, so it probably exaggerates differences between layers. The slab's free faces can set its gap. The melt's height is fixed by an assumed volume for each oxide, which the added thickness mostly repeats.", "note": "This is one small glass. Its step scatters from glass to glass by 0.6 to 1.2 V, depending on the layer, so only the mean of many is a prediction. A state's shares are of its weight inside VASP's PAW spheres, and another division would give other shares.", "zero_of_the_shifts": "The blank only adds HfO₂ to HfO₂, which should shift nothing, yet its vacuum step lies 0.21 ± 0.05 V from that of the stack with no layer, for an unknown cause. So the zero of these shifts is unsure by about that much, and those from the blank were mostly more negative than the measured ones.", "threshold_shift_of_all_cells_V": {"mean": -0.266, "standard_error": 0.08, "cells": 127, "mean_from_the_stack_with_no_layer": -0.051}, "r2SCAN": {"vacuum_step_hafnia_less_silica_eV": -1.294, "slab_gap_eV": 4.112, "highest_filled_state_shares": {"O": 0.93, "Si": 0.0, "Hf": 0.07, "Gd": 0.01}, "lowest_empty_state_shares": {"O": 0.15, "Si": 0.0, "Hf": 0.82, "Gd": 0.03}, "threshold_shift_V": -0.558, "largest_force_left_eV_per_angstrom": 0.831, "dopants": {"Gd": {"effective_coordination_number": 4.78, "oxygen_bond_angstrom": 2.276, "share_of_its_oxygens_on_Si": 0.47, "share_of_its_oxygens_on_Hf": 0.53}}, "Si_O_Si_bridges": 45, "oxygens_on_one_Si": 6, "O_O_bonds": 0}, "structure_from_the_learned_potentials": {"cell_angstrom": [10.5, 10.5, 28.0], "elements": "O O O O Si O Si O O O O O Si O O Si Si Si O Si Si O O O Si O Si O O Si O O O Si O O O O O Si Si O O Si O O O O O Si Si O O O O O O Si Si O Si O O O Si Si O O Si O O Si O O Hf Hf O O O O O O O O O Hf Hf O Hf O Hf Hf Hf Hf O O Hf O Hf O O O O O O O O Hf Hf O Hf Hf Hf O O O Hf O O O O O O Hf O Hf O O O O O O Hf Hf O O O Hf O O O O Hf Hf Gd O Gd O O Gd O O Gd O", "tags": "1011000011011110101110010000111011011111000100010111010000001110010100101121121211222112121112222122121112122222112222212112111112122121111222121111111111", "positions_angstrom": [[3.346, 5.479, 12.638], [8.443, 6.073, 7.83], [6.279, 4.075, 11.725], [2.603, 8.574, 12.324], [9.724, 2.888, 8.311], [2.887, 0.908, 8.016], [4.263, 3.494, 6.984], [10.034, 6.24, 5.82], [0.842, 8.885, 10.175], [2.823, 1.771, 12.764], [4.219, 4.968, 6.317], [1.03, 6.59, 11.652], [3.429, 1.821, 9.235], [8.013, 5.87, 10.478], [8.852, 0.104, 11.76], [7.697, 0.242, 5.841], [1.739, 2.403, 11.766], [8.454, 5.959, 6.197], [6.267, 1.284, 11.654], [2.098, 5.349, 11.666], [6.681, 4.862, 10.364], [3.634, 6.554, 8.178], [2.22, 6.694, 6.014], [0.33, 1.642, 11.845], [1.938, 1.7, 6.929], [7.77, 4.581, 5.607], [6.352, 8.117, 6.101], [4.83, 7.526, 5.956], [7.37, 3.374, 16.776], [5.62, 0.113, 10.765], [7.407, 3.994, 9.192], [3.028, 2.708, 6.228], [8.912, 8.837, 9.022], [8.618, 5.158, 9.119], [8.655, 2.882, 7.124], [9.326, 1.919, 9.644], [5.157, 7.428, 13.165], [5.371, 5.525, 9.806], [2.286, 2.201, 10.262], [9.338, 1.585, 11.266], [7.491, 9.409, 8.484], [9.236, 10.458, 5.398], [0.541, 7.594, 7.915], [1.124, 8.208, 11.673], [6.641, 9.567, 5.369], [3.904, 3.24, 8.576], [10.012, 4.357, 8.946], [6.637, 9.822, 9.814], [6.643, 8.289, 7.684], [3.949, 6.268, 9.704], [6.772, 2.619, 12.386], [4.19, 7.612, 10.575], [7.672, 0.173, 7.475], [0.007, 8.75, 12.686], [0.144, 10.117, 7.682], [0.609, 8.67, 5.514], [5.844, 3.1, 6.813], [0.024, 8.908, 8.763], [0.727, 7.261, 6.314], [7.322, 1.73, 5.289], [9.316, 9.795, 13.143], [1.331, 3.962, 11.955], [2.715, 5.357, 10.158], [1.306, 0.767, 5.757], [0.179, 10.134, 6.052], [4.199, 8.203, 12.09], [0.671, 2.4, 7.73], [10.032, 0.215, 14.256], [3.73, 6.478, 6.581], [7.495, 7.1, 5.555], [4.56, 0.89, 9.866], [7.357, 3.101, 6.195], [5.353, 7.432, 16.851], [7.443, 1.976, 18.901], [7.409, 7.229, 22.283], [0.678, 3.79, 18.554], [2.048, 2.198, 18.468], [8.557, 1.979, 22.711], [7.233, 5.654, 14.863], [8.883, 3.73, 20.898], [1.986, 5.028, 17.694], [10.315, 9.089, 18.959], [3.307, 5.475, 22.708], [0.909, 3.726, 20.705], [0.87, 8.978, 22.664], [0.949, 0.377, 18.669], [8.743, 1.976, 17.393], [8.558, 8.977, 22.711], [6.214, 3.674, 18.512], [6.158, 3.731, 20.698], [3.962, 8.995, 16.978], [3.665, 1.824, 17.347], [0.756, 6.853, 17.67], [7.409, 3.729, 22.284], [3.313, 8.982, 22.707], [6.116, 8.98, 22.652], [4.749, 8.981, 21.178], [4.581, 3.634, 17.278], [10.0, 8.98, 21.189], [3.312, 1.98, 22.707], [8.064, 9.008, 13.805], [3.628, 3.729, 20.89], [7.754, 0.209, 16.97], [10.221, 6.012, 16.289], [2.715, 7.435, 17.445], [3.633, 7.23, 20.898], [2.504, 10.285, 17.616], [4.748, 1.981, 21.177], [7.412, 0.228, 22.284], [0.868, 1.981, 22.666], [10.0, 1.98, 21.19], [2.162, 3.728, 22.288], [6.353, 0.186, 18.603], [10.089, 1.975, 19.083], [8.881, 7.232, 20.893], [6.112, 5.48, 22.655], [2.162, 7.229, 22.288], [6.159, 7.228, 20.696], [0.911, 7.232, 20.704], [10.291, 5.562, 19.042], [3.632, 0.232, 20.891], [5.028, 5.577, 18.979], [5.075, 0.304, 16.978], [2.167, 0.229, 22.289], [2.928, 1.582, 15.538], [6.525, 7.288, 18.549], [10.31, 0.539, 17.004], [0.31, 8.526, 16.474], [4.96, 1.863, 19.07], [0.864, 5.484, 22.656], [7.996, 7.5, 16.805], [8.554, 5.482, 22.707], [4.746, 5.479, 21.18], [3.847, 5.661, 17.233], [6.116, 1.982, 22.651], [5.012, 8.987, 18.961], [3.54, 9.475, 15.095], [8.406, 5.251, 16.469], [7.597, 8.994, 18.852], [8.885, 0.229, 20.898], [0.911, 0.228, 20.708], [6.16, 0.228, 20.698], [9.059, 9.183, 17.31], [9.996, 5.482, 21.183], [4.276, 0.934, 13.964], [8.372, 2.639, 12.114], [1.272, 10.263, 15.354], [5.901, 2.673, 13.751], [9.894, 3.593, 17.013], [5.099, 5.017, 13.688], [4.074, 5.488, 15.389], [4.899, 9.728, 11.96], [6.737, 7.726, 14.808], [7.432, 5.433, 18.278]]}, "structure_after_r2SCAN": {"cell_angstrom": [10.5, 10.5, 28.0], "elements": "O O O O Si O Si O O O O O Si O O Si Si Si O Si Si O O O Si O Si O O Si O O O Si O O O O O Si Si O O Si O O O O O Si Si O O O O O O Si Si O Si O O O Si Si O O Si O O Si O O Hf Hf O O O O O O O O O Hf Hf O Hf O Hf Hf Hf Hf O O Hf O Hf O O O O O O O O Hf Hf O Hf Hf Hf O O O Hf O O O O O O Hf O Hf O O O O O O Hf Hf O O O Hf O O O O Hf Hf Gd O Gd O O Gd O O Gd O", "tags": "1011000011011110101110010000111011011111000100010111010000001110010100101121121211222112121112222122121112122222112222212112111112122121111222121111111111", "positions_angstrom": [[3.385, 5.295, 13.022], [8.443, 6.073, 7.83], [6.349, 4.39, 11.764], [2.529, 8.848, 12.313], [9.724, 2.888, 8.311], [2.887, 0.908, 8.016], [4.263, 3.494, 6.984], [10.034, 6.24, 5.82], [0.813, 8.852, 10.181], [2.478, 1.694, 13.018], [4.219, 4.968, 6.317], [1.203, 6.66, 11.866], [3.549, 1.796, 9.2], [8.192, 6.006, 10.491], [8.812, 0.247, 11.644], [7.697, 0.242, 5.841], [1.761, 2.411, 11.774], [8.454, 5.959, 6.197], [6.183, 1.599, 11.662], [2.259, 5.395, 11.888], [6.739, 5.185, 10.409], [3.634, 6.554, 8.178], [2.22, 6.694, 6.014], [0.355, 1.721, 11.561], [1.938, 1.7, 6.929], [7.77, 4.581, 5.607], [6.352, 8.117, 6.101], [4.83, 7.526, 5.956], [7.553, 4.539, 16.504], [5.749, 0.326, 10.703], [7.317, 4.174, 9.25], [3.028, 2.708, 6.228], [8.913, 8.82, 8.991], [8.646, 5.197, 9.128], [8.655, 2.882, 7.124], [9.201, 1.921, 9.53], [5.106, 7.664, 12.745], [5.516, 6.057, 9.946], [2.648, 2.083, 10.471], [9.33, 1.684, 11.139], [7.491, 9.409, 8.484], [9.236, 10.458, 5.398], [0.541, 7.594, 7.915], [1.077, 8.288, 11.729], [6.641, 9.567, 5.369], [3.904, 3.24, 8.576], [10.012, 4.357, 8.946], [6.746, 9.869, 9.876], [6.643, 8.289, 7.684], [3.988, 6.532, 9.726], [6.896, 2.917, 12.33], [3.934, 8.015, 10.362], [7.672, 0.173, 7.475], [-0.15, 8.823, 12.618], [0.144, 10.117, 7.682], [0.609, 8.67, 5.514], [5.844, 3.1, 6.813], [0.024, 8.908, 8.763], [0.727, 7.261, 6.314], [7.322, 1.73, 5.289], [9.272, 9.993, 13.06], [1.42, 3.987, 11.906], [2.988, 5.486, 10.43], [1.306, 0.767, 5.757], [0.179, 10.134, 6.052], [4.093, 8.566, 11.882], [0.671, 2.4, 7.73], [10.031, 0.489, 14.081], [3.73, 6.478, 6.581], [7.495, 7.1, 5.555], [4.875, 1.001, 9.565], [7.357, 3.101, 6.195], [5.552, 8.615, 16.811], [7.634, 3.168, 18.607], [7.589, 8.477, 21.962], [0.884, 4.966, 18.244], [2.216, 3.402, 18.102], [8.737, 3.228, 22.39], [7.349, 6.556, 14.726], [9.063, 4.979, 20.577], [2.185, 6.149, 17.304], [10.37, 10.435, 18.663], [3.487, 6.724, 22.387], [1.09, 4.975, 20.384], [1.05, 10.227, 22.342], [1.071, 1.584, 18.323], [8.927, 3.162, 17.089], [8.738, 10.226, 22.39], [6.413, 4.841, 18.205], [6.338, 4.98, 20.377], [4.126, 10.142, 16.974], [3.87, 2.99, 17.057], [0.959, 7.95, 17.307], [7.59, 4.978, 21.963], [3.493, 10.231, 22.386], [6.297, 10.229, 22.331], [4.929, 10.23, 20.856], [4.798, 4.826, 16.859], [10.181, 10.228, 20.868], [3.492, 3.228, 22.386], [7.898, 9.488, 13.707], [3.809, 4.978, 20.569], [7.955, 1.41, 16.664], [10.462, 7.14, 15.895], [2.933, 8.564, 17.354], [3.813, 8.478, 20.577], [2.687, 11.497, 17.341], [4.928, 3.23, 20.856], [7.592, 1.476, 21.963], [1.048, 3.229, 22.344], [10.18, 3.229, 20.869], [2.342, 4.976, 21.967], [6.57, 1.39, 18.3], [10.265, 3.186, 18.766], [9.062, 8.481, 20.572], [6.292, 6.728, 22.334], [2.342, 8.478, 21.967], [6.339, 8.476, 20.375], [1.091, 8.48, 20.383], [10.497, 6.772, 18.699], [3.812, 1.48, 20.57], [5.218, 6.725, 18.701], [5.258, 1.443, 16.712], [2.347, 1.477, 21.968], [3.31, 2.737, 15.222], [6.847, 8.403, 18.324], [10.512, 1.767, 16.606], [0.554, 9.663, 16.322], [5.146, 3.114, 18.745], [1.045, 6.732, 22.335], [8.244, 8.536, 16.646], [8.735, 6.73, 22.386], [4.926, 6.727, 20.858], [4.065, 6.843, 17.013], [6.296, 3.23, 22.33], [5.173, 10.285, 18.759], [3.898, 10.254, 14.988], [8.647, 6.421, 16.229], [7.755, 10.201, 18.492], [9.065, 1.478, 20.577], [1.091, 1.477, 20.387], [6.34, 1.477, 20.377], [9.215, 10.326, 16.938], [10.176, 6.731, 20.862], [4.479, 1.498, 13.87], [8.456, 2.829, 11.956], [1.457, 11.327, 15.016], [6.249, 3.029, 13.797], [10.075, 4.785, 16.746], [5.304, 5.36, 13.896], [4.568, 6.962, 15.187], [4.824, 10.065, 11.822], [6.257, 8.412, 14.595], [7.657, 6.534, 18.084]]}, "run_times": ["melt and quench of 2 cells with the learned potential PET-MAD, 64 runs (154 atoms): 1,945 to 4,539 s each on 4 vCPUs (AMD EPYC, Intel Xeon).", "r²SCAN relaxation in VASP, 128 runs (154 atoms): 628 to 22,147 s each on 16 vCPUs (AMD EPYC, Intel Xeon).", "HSE06 single point in VASP, 4 runs (154 atoms): 990 to 1,889 s each on 16 vCPUs (AMD EPYC)."]}